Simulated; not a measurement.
{"formula": "BaSrTiO4", "space_group": "I4mm", "property": "electronic permittivity and Born charges", "method": {"name": "HSE06 perturbation theory, with the ions held, on the structure from r²SCAN", "program": "dft", "known_error": "In our tests of HSE06 on 19 crystals without moments, the electronic permittivity was typically 2% from the measured one, and at worst 35% too low."}, "notes": ["The indices and the reflectance, at normal incidence, hold well below the gap and above the vibrations, and the polarisability is by Clausius and Mossotti's relation. A single permittivity is a mean over directions, and the single index and the reflectance follow from the mean electronic permittivity. The principal indices are listed lowest first, and the birefringence is their spread.", "Tensors have x along a and y in the plane of a and b, and a Born tensor is that of the atom at its site's listed position, with a row for each direction of the field. An element's sites are numbered in the structure's order.", "The structure's stability wasn't tested in HSE06.", "The remaining notes are on the crystal's structure and ground state.", "The gap in r²SCAN is typically 20 to 30% too narrow, by our tests."], "values": {"electronic_permittivity": 4.32, "refractive_index": 2.08, "principal_refractive_indices": [2.059, 2.087, 2.087], "birefringence": 0.028, "reflectance_below_the_gap": 0.123, "electronic_polarisability_Å3_per_formula_unit": 12.7, "electronic_permittivity_tensor": [[4.36, 0, 0], [0, 4.36, 0], [0, 0, 4.24]], "born_charges_e": [{"site": "Ba", "mean": 2.71, "tensor": [[2.62, 0, 0], [0, 2.62, 0], [0, 0, 2.88]]}, {"site": "Sr", "mean": 2.49, "tensor": [[2.43, 0, 0], [0, 2.43, 0], [0, 0, 2.62]]}, {"site": "Ti", "mean": 6.04, "tensor": [[6.5, 0, 0], [0, 6.5, 0], [0, 0, 5.12]]}, {"site": "O1", "mean": -2.69, "tensor": [[-2.3, 0, 0], [0, -2.3, 0], [0, 0, -3.46]]}, {"site": "O2", "mean": -2.68, "tensor": [[-2.0, 0, 0], [0, -2.0, 0], [0, 0, -4.03]]}, {"site": "O3", "mean": -2.94, "tensor": [[-5.2, 0, 0], [0, -2.06, 0], [0, 0, -1.56]]}]}, "structure": {"cell": {"a": 3.95, "c": 13}, "sites": [["Ba", "2a", 0, 0, 0], ["Sr", "2a", 0, 0, 0.2888], ["Ti", "2a", 0, 0, 0.6498], ["O", "2a", 0, 0, 0.4952], ["O", "2a", 0, 0, 0.8003], ["O", "4b", 0, 0.5, 0.1524]], "relaxed_in": "r²SCAN", "starting_structure": "a calculated one from the Alexandria database"}, "ground_state": {"method": "r²SCAN", "program": "dft", "energy_above_hull_meV_per_atom": 24, "magnetic_order": "none"}, "run_times": {"this_property": ["HSE06 single point (7 atoms, 75 k-points): 10 s on 16 vCPUs (AMD EPYC).", "HSE06 DFPT permittivity and Born charges with their ground state (7 atoms, 75 k-points, further k-points of its own for the field's response): 27 s on 16 vCPUs (AMD EPYC).", "Together these used 9.9 vCPU-minutes."]}}